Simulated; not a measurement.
{"material": "amorphous SiO₂/largely crystalline HfO₂ with an oxide layer of B", "family": "dipole layers between amorphous silica and largely crystalline hafnia", "design": {"dopant": "B", "codopant": null, "share": 50}, "added_cations_1e14_per_cm2": {"B": 7.26}, "method": "Learned potentials made this structure. NEP89 quenched the two films, and PET-MAD relaxed them, and then, with every mass set to 25 u, melted the middle of the stack at 5000 K, held it at 3200 K for 4.5 ps, cooled it to 1400 K in 9 ps and then to 100 K, and relaxed it. r²SCAN at 500 eV (PAW, Γ point, dipole correction) then relaxed it for up to 12 steps, towards 0.12 eV/Å. Atoms tagged 0 stayed where the potentials put them, and those tagged 2 moved as one body. A threshold shift is the vacuum step of a blank, which is the same stack with a layer of HfO₂, less this stack's.", "check_against_measurements": "This method missed its check: for six elements, differences between mean shifts were 0.32 V off, where 0.25 was allowed and predicting no change gives 0.44. That supports a large change's direction, and not its size. The other quantities are unchecked. No measured shift was compared for B.", "limits": "There is no silicon channel, gate metal or fixed charge, and the layer was put at the interface by hand. The potentials have no explicit long-range electrostatics. PET-MAD's energies favour large dipoles more than r²SCAN's do, so it probably exaggerates differences between layers. The slab's free faces can set its gap.", "note": "This is one small glass. Its step scatters by about 0.8 V from glass to glass, so only the mean of many is a prediction. A state's shares are as the DFT code divides it among the atoms, and another division would give other shares.", "caution": "Some of these results are doubtful; see the notes after them.", "zero_of_the_shifts": "The blank only adds HfO₂ to HfO₂, which should shift nothing, yet its vacuum step lies 0.26 ± 0.05 V from that of the stack with no layer, for an unknown cause. So the zero of these shifts is unsure by about that much, and those from the blank were mostly more negative than the measured ones. This layer's mean shift is negative from the blank and positive from the stack with no layer, so the calculation doesn't show which way it moves a threshold.", "threshold_shift_of_all_cells_V": {"mean": -0.07, "standard_error": 0.08, "cells": 127, "mean_from_the_stack_with_no_layer": 0.189}, "r2SCAN": {"vacuum_step_hafnia_less_silica_eV": -2.592, "slab_gap_eV": 3.385, "highest_filled_state_shares": {"O": 0.94, "Si": 0.01, "Hf": 0.01, "B": 0.04}, "lowest_empty_state_shares": {"O": 0.41, "Si": 0.0, "Hf": 0.59, "B": 0.0}, "threshold_shift_V": 1.49, "largest_force_left_eV_per_angstrom": 0.096, "dopants": {"B": {"effective_coordination_number": 3.03, "oxygen_bond_angstrom": 1.382, "share_of_its_oxygens_on_Si": 0.2, "share_of_its_oxygens_on_Hf": 0.6}}, "Si_O_Si_bridges": 45, "oxygens_on_one_Si": 6, "O_O_bonds": 0}, "structure_from_the_learned_potentials": {"cell_angstrom": [10.5, 10.5, 29.0], "elements": "O Si O Si O O Si Si O Si O Si O O O O Si O O O O Si Si O O O Si O O O O O Si O O O O Si O O O O Si O O Si Si Si O O O Si O O Si O O O O O O Si Si O O O O O Si Si Si Si O O O O O Hf O Hf O Hf O O O O Hf O O O Hf O O O Hf Hf O O O O O Hf O O O Hf O O O O O Hf Hf Hf Hf Hf Hf O O Hf O O O O Hf Hf O Hf O O Hf O Hf O O O O Hf Hf Hf O O O O O O B O O O O O O B O B O O B B B B B O", "tags": "11000111100000111010100001100110101010001001010000001100100111111111110012121112111122121221121111122122122212211212212221221212222211112212121111111111111111111111", "positions_angstrom": [[2.297, 10.414, 13.204], [6.925, 2.16, 11.33], [5.775, 4.204, 5.703], [0.482, 7.724, 6.346], [7.397, 4.171, 7.713], [2.989, 3.587, 10.027], [5.53, 10.324, 10.894], [4.111, 8.101, 11.975], [6.716, 3.352, 12.335], [7.151, 4.893, 6.266], [1.87, 5.605, 8.581], [2.647, 4.184, 8.592], [4.549, 8.046, 6.604], [10.038, 4.964, 7.578], [7.001, 2.622, 9.789], [6.592, 5.316, 10.823], [6.176, 6.664, 10.053], [0.224, 9.252, 5.802], [7.465, 7.665, 9.914], [6.677, 8.81, 7.717], [5.597, 1.28, 11.535], [1.114, 0.074, 6.254], [10.056, 5.0, 5.946], [2.691, 8.866, 8.507], [0.391, 0.531, 7.622], [1.636, 4.678, 11.892], [2.962, 3.786, 11.62], [0.072, 7.45, 7.922], [1.223, 1.496, 5.473], [10.333, 5.808, 10.126], [0.358, 1.334, 12.276], [8.544, 4.627, 5.442], [2.932, 9.601, 9.916], [0.797, 4.043, 5.466], [2.81, 2.298, 12.24], [3.434, 2.932, 5.757], [6.936, 10.145, 10.1], [5.918, 7.465, 7.235], [4.088, 4.281, 7.856], [10.306, 6.548, 5.464], [3.623, 7.621, 13.403], [8.363, 1.619, 7.808], [0.286, 5.98, 8.602], [9.823, 3.537, 11.293], [2.669, 10.062, 6.308], [6.646, 4.643, 15.056], [9.507, 0.617, 8.43], [7.537, 9.067, 9.062], [5.611, 6.534, 8.527], [2.092, 7.518, 6.294], [8.942, 9.605, 8.535], [4.738, 3.371, 6.66], [8.283, 1.443, 11.823], [9.921, 1.293, 9.832], [7.131, 2.637, 8.197], [1.788, 3.089, 7.72], [9.934, 5.868, 12.661], [5.706, 2.26, 7.43], [6.842, 6.506, 6.298], [6.393, 5.413, 13.609], [4.428, 10.194, 9.728], [9.729, 1.916, 11.299], [5.946, 4.738, 12.213], [4.972, 7.096, 11.045], [4.317, 4.497, 12.16], [2.829, 8.465, 11.054], [5.137, 9.357, 12.116], [2.056, 0.326, 10.542], [1.906, 0.971, 12.039], [0.075, 4.953, 11.502], [1.808, 2.898, 6.082], [3.081, 8.616, 6.942], [1.295, 7.103, 13.371], [2.024, 8.966, 23.554], [8.818, 0.455, 15.169], [5.524, 8.964, 23.55], [2.502, 8.244, 19.212], [10.495, 8.852, 19.044], [8.923, 10.248, 19.971], [3.775, 2.567, 23.116], [3.639, 3.652, 17.59], [9.524, 6.026, 16.671], [9.451, 2.701, 19.622], [5.346, 8.128, 19.011], [3.777, 4.036, 21.725], [7.276, 4.035, 21.734], [0.977, 2.071, 19.63], [2.033, 6.523, 23.499], [1.823, 0.133, 19.93], [0.274, 4.039, 21.738], [7.274, 2.562, 23.121], [8.68, 2.32, 17.533], [6.101, 2.636, 19.252], [9.024, 6.522, 23.506], [3.724, 10.025, 19.167], [3.017, 1.718, 16.648], [5.611, 10.41, 19.99], [7.671, 9.11, 14.321], [3.299, 6.357, 17.655], [2.028, 3.715, 23.546], [7.278, 1.31, 21.535], [4.043, 6.802, 19.424], [3.782, 6.564, 21.54], [0.267, 1.313, 21.54], [9.052, 7.661, 15.65], [5.527, 5.154, 22.022], [0.272, 9.285, 21.74], [7.277, 6.563, 21.544], [7.248, 10.372, 18.037], [3.773, 9.284, 21.734], [9.022, 3.714, 23.554], [7.6, 1.44, 19.215], [3.426, 5.017, 16.112], [3.776, 7.816, 23.127], [2.294, 8.047, 16.905], [0.274, 7.818, 23.134], [9.024, 5.154, 22.03], [3.641, 1.436, 18.605], [5.526, 1.27, 23.486], [7.274, 7.815, 23.13], [3.773, 1.31, 21.534], [2.02, 8.87, 14.934], [7.276, 9.282, 21.736], [5.526, 6.52, 23.5], [10.141, 1.211, 16.321], [0.273, 2.566, 23.124], [5.052, 5.127, 19.832], [5.525, 10.398, 22.017], [0.276, 6.565, 21.548], [9.022, 8.966, 23.558], [2.023, 10.402, 22.023], [5.522, 3.712, 23.547], [7.215, 8.962, 19.343], [0.594, 5.074, 15.887], [10.438, 2.868, 15.256], [3.307, 9.83, 17.225], [2.022, 1.274, 23.491], [9.023, 10.402, 22.024], [4.22, 3.244, 19.43], [2.027, 5.155, 22.024], [1.12, 2.063, 17.667], [9.02, 1.272, 23.497], [5.301, 5.093, 15.846], [8.772, 7.825, 18.896], [9.371, 4.627, 18.187], [6.48, 0.617, 14.728], [0.873, 3.784, 15.491], [4.673, 1.787, 15.628], [1.612, 0.642, 15.422], [7.982, 5.157, 15.778], [10.499, 10.118, 17.658], [6.642, 3.006, 14.991], [2.258, 3.448, 15.422], [5.956, 1.823, 15.116], [9.596, 8.074, 13.404], [7.65, 10.41, 14.73], [2.666, 6.755, 15.334], [2.161, 3.555, 19.989], [10.465, 7.035, 13.188], [2.397, 7.54, 14.115], [9.198, 3.33, 18.366], [1.96, 10.176, 14.498], [8.767, 8.278, 14.48], [0.533, 7.449, 17.585]]}, "structure_after_r2SCAN": {"cell_angstrom": [10.5, 10.5, 29.0], "elements": "O Si O Si O O Si Si O Si O Si O O O O Si O O O O Si Si O O O Si O O O O O Si O O O O Si O O O O Si O O Si Si Si O O O Si O O Si O O O O O O Si Si O O O O O Si Si Si Si O O O O O Hf O Hf O Hf O O O O Hf O O O Hf O O O Hf Hf O O O O O Hf O O O Hf O O O O O Hf Hf Hf Hf Hf Hf O O Hf O O O O Hf Hf O Hf O O Hf O Hf O O O O Hf Hf Hf O O O O O O B O O O O O O B O B O O B B B B B O", "tags": "11000111100000111010100001100110101010001001010000001100100111111111110012121112111122121221121111122122122212211212212221221212222211112212121111111111111111111111", "positions_angstrom": [[2.298, 10.505, 13.219], [6.905, 2.18, 11.33], [5.775, 4.204, 5.703], [0.482, 7.724, 6.346], [7.397, 4.171, 7.713], [2.973, 3.632, 10.05], [5.529, 10.324, 10.886], [4.059, 8.129, 11.955], [6.655, 3.352, 12.354], [7.151, 4.893, 6.266], [1.87, 5.605, 8.581], [2.647, 4.184, 8.592], [4.549, 8.046, 6.604], [10.038, 4.964, 7.578], [7.005, 2.651, 9.794], [6.563, 5.352, 10.865], [6.145, 6.682, 10.061], [0.224, 9.252, 5.802], [7.442, 7.674, 9.927], [6.677, 8.81, 7.717], [5.588, 1.284, 11.515], [1.114, 0.074, 6.254], [10.056, 5.0, 5.946], [2.691, 8.866, 8.507], [0.391, 0.531, 7.622], [1.619, 4.76, 11.922], [2.939, 3.861, 11.638], [0.072, 7.45, 7.922], [1.223, 1.496, 5.473], [10.328, 5.845, 10.131], [0.347, 1.353, 12.268], [8.544, 4.627, 5.442], [2.919, 9.641, 9.898], [0.797, 4.043, 5.466], [2.777, 2.38, 12.27], [3.434, 2.932, 5.757], [6.936, 10.15, 10.098], [5.918, 7.465, 7.235], [4.088, 4.281, 7.856], [10.306, 6.548, 5.464], [3.512, 7.654, 13.371], [8.363, 1.619, 7.808], [0.286, 5.98, 8.602], [9.848, 3.556, 11.262], [2.669, 10.062, 6.308], [6.529, 4.708, 15.109], [9.507, 0.617, 8.43], [7.537, 9.067, 9.062], [5.611, 6.534, 8.527], [2.092, 7.518, 6.294], [8.942, 9.605, 8.535], [4.738, 3.371, 6.66], [8.274, 1.489, 11.833], [9.915, 1.284, 9.837], [7.131, 2.637, 8.197], [1.788, 3.089, 7.72], [9.858, 5.869, 12.667], [5.706, 2.26, 7.43], [6.842, 6.506, 6.298], [6.43, 5.434, 13.631], [4.433, 10.183, 9.717], [9.719, 1.939, 11.287], [5.931, 4.761, 12.246], [4.911, 7.125, 11.017], [4.292, 4.561, 12.207], [2.78, 8.523, 11.048], [5.11, 9.364, 12.111], [2.094, 0.402, 10.536], [1.906, 1.038, 12.03], [0.054, 4.991, 11.504], [1.808, 2.898, 6.082], [3.081, 8.616, 6.942], [1.137, 7.301, 13.249], [1.889, 8.864, 23.5], [8.629, 0.517, 15.173], [5.389, 8.862, 23.495], [2.438, 8.252, 19.202], [10.399, 8.947, 18.979], [8.747, 10.13, 19.915], [3.64, 2.464, 23.062], [3.483, 3.712, 17.555], [9.256, 6.191, 16.902], [9.298, 2.615, 19.641], [5.277, 8.026, 18.943], [3.642, 3.934, 21.671], [7.142, 3.932, 21.68], [0.828, 2.032, 19.564], [1.898, 6.421, 23.444], [1.642, 0.059, 19.868], [0.139, 3.937, 21.683], [7.139, 2.46, 23.066], [8.473, 2.376, 17.556], [5.896, 2.545, 19.249], [8.889, 6.42, 23.451], [3.587, 10.031, 19.097], [2.812, 1.862, 16.59], [5.497, 10.337, 19.916], [7.483, 9.152, 14.375], [3.189, 6.406, 17.578], [1.893, 3.612, 23.491], [7.144, 1.207, 21.48], [3.916, 6.783, 19.368], [3.648, 6.462, 21.485], [0.132, 1.211, 21.485], [8.878, 7.688, 15.668], [5.392, 5.051, 21.968], [0.137, 9.182, 21.686], [7.142, 6.46, 21.489], [7.117, 10.339, 17.944], [3.638, 9.182, 21.679], [8.888, 3.611, 23.499], [7.416, 1.382, 19.169], [3.249, 5.082, 16.052], [3.641, 7.713, 23.072], [2.205, 8.076, 16.814], [0.139, 7.715, 23.079], [8.89, 5.052, 21.975], [3.364, 1.459, 18.57], [5.391, 1.168, 23.432], [7.14, 7.712, 23.076], [3.638, 1.207, 21.48], [1.921, 8.945, 14.902], [7.142, 9.179, 21.681], [5.391, 6.418, 23.445], [9.94, 1.339, 16.274], [0.138, 2.464, 23.07], [4.906, 5.084, 19.787], [5.39, 10.296, 21.962], [0.142, 6.463, 21.494], [8.888, 8.863, 23.504], [1.888, 10.299, 21.968], [5.387, 3.61, 23.492], [7.107, 8.885, 19.193], [0.339, 5.187, 16.105], [10.184, 3.028, 15.289], [3.226, 9.804, 17.182], [1.888, 1.172, 23.436], [8.888, 10.3, 21.969], [4.045, 3.243, 19.38], [1.893, 5.053, 21.969], [0.924, 2.201, 17.618], [8.886, 1.169, 23.442], [5.1, 5.159, 15.735], [8.67, 7.75, 18.668], [9.143, 4.655, 18.365], [6.284, 0.676, 14.776], [0.606, 3.948, 15.595], [4.478, 1.916, 15.587], [1.454, 0.722, 15.388], [7.74, 5.259, 16.003], [10.332, 10.304, 17.702], [6.522, 3.067, 15.064], [1.99, 3.578, 15.445], [5.791, 1.907, 15.131], [9.362, 8.056, 13.404], [7.454, 10.458, 14.761], [2.436, 6.76, 15.231], [1.989, 3.537, 19.973], [10.304, 7.089, 13.15], [2.254, 7.6, 14.024], [9.001, 3.344, 18.44], [1.872, 10.255, 14.479], [8.573, 8.296, 14.497], [0.45, 7.602, 17.554]]}, "notes_on_the_results": {"known_limit": "The melt's height was fixed by an assumed volume for each oxide, mostly near its crystal's, so the added thickness largely repeats that input, and says little about which volumes suit a glass. Also, the blank's own HfO₂ opens about two Si–O–Si bridges a cell, and leaves about four more oxygens on one Si, so a gain in bridges against the blank needn't mean that a layer makes any. "}, "run_times": ["melt and quench of 2 cells with the learned potential PET-MAD, 64 runs (164 atoms): 2,351 to 4,803 s each on 4 vCPUs (AMD EPYC, Intel Xeon).", "r²SCAN relaxation, 128 runs (164 atoms): 96 to 655 s each on 16 vCPUs (AMD EPYC, Intel Xeon).", "HSE06 single point, 4 runs (164 atoms): 414 to 902 s each on 16 vCPUs (AMD EPYC, Intel Xeon)."]}